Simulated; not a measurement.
{"formula": "C12H30Cl3CoN6", "space_group": "R-3", "property": "orbital make-up of the electronic states", "method": {"name": "r²SCAN+rVV10, with Löwdin's projections of the states", "program": "our DFT code", "known_error": "In our tests on 61 crystals, our DFT code and VASP agreed within 0.05 eV on a centre and 1 point on a share nine times in ten, but another choice of orbitals often changes a share by 10 to 60% of itself, and typically moves a centre by 0.1 eV, or by 0.3 for an early metal's d and 0.7 for a metal's p."}, "notes": ["Our DFT code projects the states on free atoms' orbitals, made orthogonal by Löwdin's method, and our own script averages over energy, so counts and shares are approximate.", "A shell's centre is the mean energy of the middle 80% of its filled states, over all its element's atoms, and its marks are the means around their 10% and 90% points. Its count includes its share of the bonds, so a formally empty shell has one too.", "Energies are from the valence-band top, and states are counted down to −12 eV. A shell may have gaps between its marks, so its centre is a mean and needn't be a level. Weight in a distant band can pull a mark far out, and the centre too.", "The shares of the highest filled and the lowest empty state are means over any states that are degenerate with them. Those within 0.3 eV can differ, since a flatter band nearby can outweigh that state.", "The rest of the states lies in shells that aren't named, such as most elements' outer s, or in no orbital, as between the atoms. Most metals' empty p shells aren't projected on, so their neighbours' counts and shares take in part of that weight.", "The remaining notes are on the crystal's structure and ground state.", "In a crystal of molecules, the gap in r²SCAN+rVV10 was typically 35 to 45% narrower than by G₀W₀ in our tests."], "caution": "Some of these results are doubtful; see the notes after them.", "values": {"filled_shells": {"N 2p": {"electrons_per_atom": 3.7, "centre_eV": -5.92, "lower_mark_eV": -9.9, "upper_mark_eV": -2.5}, "H 1s": {"electrons_per_atom": 0.6, "centre_eV": -5.93, "lower_mark_eV": -10.4, "upper_mark_eV": -2.9}, "Co 3d": {"electrons_per_atom": 7.4, "centre_eV": -1.45, "lower_mark_eV": -4.3, "upper_mark_eV": -0.8}, "C 2p": {"electrons_per_atom": 2.9, "centre_eV": -5.68, "lower_mark_eV": -9.2, "upper_mark_eV": -3.1}, "Cl 3p": {"electrons_per_atom": 5.7, "centre_eV": -0.92, "lower_mark_eV": -1.9, "upper_mark_eV": 0.0}}, "shares_within_0.3_eV_of_the_valence_band_top_percent": {"Cl 3p": 96, "C 2p": 1, "H 1s": 1, "the rest": 2}, "shares_within_0.3_eV_of_the_conduction_band_bottom_percent": {"Co 3d": 59, "N 2p": 28, "H 1s": 3, "C 2p": 3, "the rest": 8}, "shares_of_the_highest_filled_state_percent": {"Cl 3p": 97, "C 2p": 1, "the rest": 1}, "shares_of_the_lowest_empty_state_percent": {"Co 3d": 59, "N 2p": 27, "H 1s": 3, "C 2p": 2, "the rest": 8}}, "structure": {"cell": {"a": 9.018, "c": 18.615}, "sites": [["N", "18f", 0.1004, 0.2184, 0.9455], ["H", "18f", 0.0171, 0.7544, 0.2568], ["H", "18f", -0.0069, 0.2783, 0.6131], ["H", "18f", 0.0263, 0.8304, 0.691], ["H", "18f", 0.0135, 0.4504, 0.7581], ["H", "18f", 0.0583, 0.1907, 0.8934], ["Co", "3a", 0, 0, 0], ["C", "18f", -0.0081, 0.3792, 0.6451], ["C", "18f", 0.0027, 0.7117, 0.9449], ["Cl", "3b", 0, 0, 0.5], ["Cl", "6c", 0, 0, 0.1961]], "relaxed_in": "r²SCAN+rVV10", "starting_structure": "a measured one from the Crystallography Open Database"}, "ground_state": {"method": "r²SCAN+rVV10", "program": "our DFT code", "energy_above_hull_meV_per_atom": 122, "magnetic_order": "none"}, "notes_on_the_results": {"notes": ["What a shell has below the lowest energy that is counted, as in the 2s bands of N, O and F, is left out, so its count can be short. That limit may run through a band here, so the marks and centres of H 1s may depend on it.", "The remaining notes are on the crystal's structure and ground state.", "The crystal's relaxation moved far from the starting structure.", "Its volume ends 6% larger and its cell's c ends 11% longer than in the measured structure from which it began, which is beyond the usual error."]}, "run_times": {"this_property": ["Our DFT code, r²SCAN+rVV10 single point with density of states (52 atoms, 4×4×4 k-mesh, 8×8×8 k-mesh for the density of states): 41 s on 16 vCPUs (AMD EPYC)."]}}